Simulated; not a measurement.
{"formula": "Zr6MoRu5", "space_group": "Cmmm", "property": "electric field gradients and quadrupole couplings", "method": {"name": "r²SCAN", "program": "dft", "known_error": "In our tests on 74 crystals, 83 quadrupole couplings of various elements lay typically 10% from the measured ones, and within 25% four times in five, though small ones can be far off."}, "caution": "Some of these results are doubtful; see the notes after them.", "structure": {"cell": {"a": 4.622, "b": 13.869, "c": 6.54}, "sites": [["Zr", "4k", 0, 0, 0.2497], ["Zr", "8n", 0, 0.3335, 0.2492], ["Mo", "2b", 0.5, 0, 0], ["Ru", "2c", 0.5, 0, 0.5], ["Ru", "4i", 0, 0.1679, 0], ["Ru", "4j", 0, 0.1674, 0.5]], "relaxed_in": "r²SCAN", "starting_structure": "a calculated one from the Alexandria database"}, "values": {"sites": null}, "ground_state": {"method": "r²SCAN", "program": "dft", "energy_above_hull_meV_per_atom": 16, "magnetic_order": "none"}, "notes_on_the_results": {"notes": ["The gradients are for atoms at rest. Vzz is the tensor's principal value of largest size, in 10²¹ V/m², and η its asymmetry. C_Q is the size of eQVzz/h, for ⁹⁵Mo, which has spin 5/2 and Q = −22 mb (Stone, IAEA, INDC(NDS)-0833, 2021). A site's number counts its element's sites in the structure's order. None is given as a value, since a gradient at Mo didn't settle.", "The gradient at Mo didn't settle, since its Vzz of about −0.48 changes by 0.50 on a coarser mesh of k-points.", "Vzz at other sites: Zr1 −0.12, Zr2 −0.48 (with η = 0.82, so of unsure sign), Ru1 −5.50, Ru2 +3.51, Ru3 +0.04. Vzz at Zr and Ru3 is unsure, since it changes much with the k-points.", "At another element's site that isn't called unsure, a coarser mesh of k-points may change the gradient by up to a quarter, or by 0.04 × 10²¹ V/m² where it is small."]}, "run_times": {"this_property": ["r²SCAN single point with electric field gradients, 2 runs (12 atoms): 8 s (432 k-points) and 27 s (900 k-points) on 16 vCPUs."]}}